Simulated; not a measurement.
{"formula": "WO(P2O7)", "space_group": "C2/m", "property": "lattice thermal conductivity", "of": {"temperature_K": 300}, "method": {"name": "the phonons' Boltzmann equation with three-phonon, four-phonon and isotope scattering, and wave-like tunnelling between branches, on forces from r²SCAN+rVV10", "program": "The DFT code, phono3py 4.13 and FourPhonon 1.3, with our own scripts for the force constants", "known_error": "In our test of r²SCAN+rVV10 near 300 K on 14 crystals of layers or chains, and none of molecules, it was typically a factor of 1.4 from the measured value, and mostly too high."}, "notes": ["The crystal is taken as perfectly ordered, and any mixing of its elements on one kind of site, as in a solid solution, would usually lower the conductivity, and greatly if their masses differ widely.", "The conductivity is a mean over directions, for the perfect lattice as it is at 0 K, whether or not that survives to this temperature.", "The force constants were fitted to the forces in 70 randomly displaced supercells, with Born charges found by perturbation theory with r²SCAN.", "Across weak bonds the value is the least sure: in three layered crystals, other random supercells moved it by 11 to 24%, and the ratio of the best direction to the worst by up to 37%.", "The strongest bonds set the cubic forces' share, which says little of a loosely held atom.", "The carriers' medians are weighted by the heat that each mode carries, and that of the free path needn't be the product of the other two. These medians follow whichever modes still carry the heat, so more scattering can raise them.", "The carriers' speed along a direction is only its part that way, and the figures that name no direction are of the mean.", "Branches are counted from the lowest at each wavevector.", "The phonons' mesh has 378 wavevectors, and a listed mode's share of the heat is that of all its equivalent wavevectors together. The modes nearest Γ also stand for the longer waves that the mesh misses, so their shares, and those of the lowest frequencies, depend on the mesh. The four-phonon rates are sampled at random, so the lifetime and share of a mode that is scattered mostly that way can be far off.", "Tunnelling between branches is in the conductivity, and is left out of the shares of the heat and of the medians.", "The grains' walls are taken to scatter every phonon. The values by axis within one grain have the bulk crystal's tunnelling.", "An element's sites are numbered in the order in which the structure lists them.", "Wavevectors q are in the reciprocal axes of the conventional cell.", "The values leave out spin–orbit coupling.", "The remaining notes are on the crystal's structure and ground state.", "The gap in r²SCAN+rVV10 is typically 20 to 30% too narrow, by our tests."], "structure": {"cell": {"a": 15.392, "b": 5.148, "c": 6.901, "beta": 102.55}, "sites": [["W", "4i", 0.0996, 0, 0.2943], ["P", "4i", 0.3365, 0, 0.9531], ["P", "4i", 0.3406, 0, 0.3866], ["O", "4i", 0.0126, 0, 0.7554], ["O", "4i", 0.2424, 0, 0.3611], ["O", "4i", 0.24, 0, 0.8814], ["O", "4i", 0.3733, 0, 0.1872], ["O", "8j", 0.112, 0.2648, 0.1089], ["O", "8j", 0.1142, 0.2621, 0.5012]], "relaxed_in": "r²SCAN+rVV10", "starting_structure": "a calculated one from the Materials Project"}, "values": {"conductivity_W_per_m_K": 4.7, "conductivity_by_axis_W_per_m_K": {"a": 1.6, "b": 7.3, "c": 5.5}, "principal_conductivities_W_per_m_K": [1.3, 5.5, 7.3], "isotopically_pure_conductivity_W_per_m_K": 4.7, "conductivity_in_100_nm_grains_W_per_m_K": 3.4, "conductivity_by_axis_within_one_100_nm_grain_W_per_m_K": {"a": 0.92, "b": 5.5, "c": 4.0}, "frequency_below_which_heat_is_carried_in_100_nm_grains_cm-1": {"50%": 80, "90%": 406}, "percent_of_heat_by_the_lowest_three_branches_in_100_nm_grains": 54, "lattice_thermal_diffusivity_mm2_per_s": 2.2, "isochoric_heat_capacity_MJ_per_m3_K": 2.18, "heat_carriers": {"median_free_path_nm": 28, "median_speed_km_per_s": 2.9, "median_lifetime_ps": 9.8, "percent_of_heat_capacity_that_carries_half_the_heat": 0.93}, "heat_carriers_along_the_best_direction": {"median_speed_km_per_s": 2.6, "median_lifetime_ps": 7.7, "percent_of_heat_capacity_that_carries_half_the_heat": 0.82}, "heat_carriers_along_the_worst_direction": {"median_speed_km_per_s": 2.1, "median_lifetime_ps": 31, "percent_of_heat_capacity_that_carries_half_the_heat": 0.05}, "frequency_below_which_heat_is_carried_cm-1": {"50%": 60, "90%": 328}, "percent_of_heat_by_frequency_cm-1": {"0 to 50": 32, "50 to 100": 41, "100 to 150": 8, "150 to 200": 5, "200 to 250": 1, "250 to 300": 2, "300 to 350": 2, "350 to 400": 2, "400 to 450": 2, "450 to 500": 2, "over 500": 3}, "percent_of_heat_by_branch": {"1": 18, "2": 25, "3": 24, "4": 3, "5": 3, "6": 2, "7 to 66": 25}, "modes_that_carry_the_most_heat": [{"branch": 2, "at": "q = (1/3, 0, 0)", "equivalent_wavevectors": 2, "frequency_cm-1": 19, "speed_km_per_s": 3.4, "lifetime_ps": 100, "percent_of_heat": 4.1}, {"branch": 3, "at": "q = (0, 0, 1/7)", "equivalent_wavevectors": 2, "frequency_cm-1": 53, "speed_km_per_s": 7.2, "lifetime_ps": 19, "percent_of_heat": 3.2}, {"branch": 3, "at": "q = (1/3, 1/9, 0)", "equivalent_wavevectors": 4, "frequency_cm-1": 55, "speed_km_per_s": 5.9, "lifetime_ps": 14, "percent_of_heat": 3.0}, {"branch": 3, "at": "q = (1/3, 0, −1/7)", "equivalent_wavevectors": 2, "frequency_cm-1": 57, "speed_km_per_s": 6.9, "lifetime_ps": 16, "percent_of_heat": 2.7}, {"branch": 2, "at": "q = (0, 1/9, 0)", "equivalent_wavevectors": 2, "frequency_cm-1": 32, "speed_km_per_s": 4.6, "lifetime_ps": 34, "percent_of_heat": 2.6}, {"branch": 3, "at": "q = (0, 1/9, 0)", "equivalent_wavevectors": 2, "frequency_cm-1": 52, "speed_km_per_s": 6.3, "lifetime_ps": 18, "percent_of_heat": 2.5}, {"branch": 2, "at": "q = (1/3, 1/9, 0)", "equivalent_wavevectors": 4, "frequency_cm-1": 37, "speed_km_per_s": 4.1, "lifetime_ps": 22, "percent_of_heat": 2.2}, {"branch": 3, "at": "q = (1/3, 0, 0)", "equivalent_wavevectors": 2, "frequency_cm-1": 20, "speed_km_per_s": 3.1, "lifetime_ps": 52, "percent_of_heat": 1.8}], "heat_capacity_weighted_anharmonic_linewidth_percent_of_frequency": 2.1, "cubic_forces_at_classical_thermal_displacements_percent_of_harmonic": 13, "four_phonon_percent_of_heat_carrying_phonons_scattering": 21, "tunnelling_percent_of_conductivity": 7}, "ground_state": {"method": "r²SCAN+rVV10", "program": "dft", "energy_above_hull_meV_per_atom": 0, "magnetic_order": "none"}, "notes_on_the_results": {"notes": ["The direction of the lowest principal value lies 3° from the normal to b and c.", "The conductivity would be 33% higher without four-phonon scattering, and 2% lower in the relaxation-time approximation.", "Our own correction for the longest sound waves, which phono3py's mesh samples poorly, gives 14% of the conductivity.", "Tunnelling isn't calculated again for the mean values without four-phonon scattering, with one isotope of each element and in grains, but is held at 0.32 W/(m K).", "By the fitted force constants, the lowest optical mode at Γ is 69 cm⁻¹, moving the atoms mostly along b, with 56% of its kinetic energy on W, 34% on O (17% on O6) and 11% on P; and the lowest mode of the waves that double the cell, at the zone-boundary point q = (1, 0, 0), is 36 cm⁻¹, moving the atoms mostly along b, with 53% of its kinetic energy on W, 31% on O (12% on O6) and 17% on P. Under 40 cm⁻¹ the fit can be off by tens of cm⁻¹, and can hide a weak instability.", "A separate calculation of its harmonic spectrum, by frozen waves, found no imaginary mode at its own wavevectors."]}, "run_times": {"this_property": ["Drawing of randomly displaced supercells: 2 s on 4 vCPUs (Intel Xeon).", "r²SCAN+rVV10 single point, 74 runs: from 7 s (66 atoms, 4 k-points) to 32 s (110 atoms, 2×2×2 k-mesh) on 16 vCPUs (AMD EPYC), summing to 17 min.", "r²SCAN DFPT permittivity and Born charges with their ground state (22 atoms, 72 k-points, further k-points of its own for the field's response): 36 s on 16 vCPUs (AMD EPYC).", "phono3py and FourPhonon, phonon Boltzmann transport with three-phonon scattering and randomly sampled four-phonon processes, after a fit of force constants to given forces (22 atoms, 378 three-phonon q-points): 9.2 min on 16 vCPUs (AMD EPYC).", "Together these used 7.2 vCPU-hours."]}}